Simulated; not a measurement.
{"formula": "ZnIn2SeS3", "space_group": "P1", "property": "infrared spectrum", "method": {"name": "r²SCAN+rVV10, from the harmonic vibrations at Γ and the Born charges, with the response to a field in r²SCAN", "program": "dft", "known_error": "In our tests of r²SCAN on 200 measured infrared and Raman lines of 41 crystals, half of the frequencies were within 1.6% and nine in ten within 7%, soft ones worst, but no intensity was compared with a measurement."}, "notes": ["By symmetry, the optical modes are 18A, seen in both Raman and infrared spectra.", "Only a few kinds of bond are examined in naming a mode's motion, so it may also stretch others.", "The lines are at their harmonic, transverse frequencies. Stability away from Γ wasn't calculated. Intensities are areas, averaged over directions and for a mole of the formula as it's written. A relative one has the largest as 100. Only the main shares of the kinetic energy are given.", "The remaining notes are on the crystal's structure and ground state.", "The gap in r²SCAN+rVV10 is typically 20 to 30% too narrow, by our tests."], "structure": {"cell": {"a": 5.517, "b": 5.527, "c": 6.79, "alpha": 113.39, "beta": 113.33, "gamma": 90.5}, "sites": [["Zn", "1a", 0, 0, 0], ["In", "1a", 0.5049, 0.492, 0.9967], ["In", "1a", 0.7464, 0.2371, 0.4915], ["Se", "1a", 0.1351, 0.6498, 0.7246], ["S", "1a", 0.3532, 0.3751, 0.2514], ["S", "1a", 0.6205, 0.0905, 0.744], ["S", "1a", 0.9047, 0.8644, 0.2512]], "relaxed_in": "r²SCAN+rVV10", "starting_structure": "a calculated one from the Open Quantum Materials Database"}, "values": {"infrared_active_lines": 18, "strongest_line_cm-1": 286, "its_intensity_km_per_mol": 507, "total_intensity_km_per_mol": 1904, "highest_polar_longitudinal_frequency_cm-1": 347, "lines": [{"frequency_cm-1": 76, "symmetry": "A", "relative_intensity": 1, "raman_active": true, "kinetic_energy": "In 56%, Se 19%"}, {"frequency_cm-1": 80, "symmetry": "A", "relative_intensity": 1, "raman_active": true, "kinetic_energy": "In 67%, S 16%"}, {"frequency_cm-1": 87, "symmetry": "A", "relative_intensity": 1, "raman_active": true, "kinetic_energy": "In 44%, Zn 35%"}, {"frequency_cm-1": 97, "symmetry": "A", "relative_intensity": 0, "raman_active": true, "kinetic_energy": "In 32%, Zn 31%, Se 27%"}, {"frequency_cm-1": 109, "symmetry": "A", "relative_intensity": 2, "raman_active": true, "kinetic_energy": "Zn 43%, S 29%, In 27%"}, {"frequency_cm-1": 122, "symmetry": "A", "relative_intensity": 14, "raman_active": true, "kinetic_energy": "In 59%, S 28%"}, {"frequency_cm-1": 182, "symmetry": "A", "relative_intensity": 4, "raman_active": true, "kinetic_energy": "Se 38%, S 28%, Zn 23%"}, {"frequency_cm-1": 201, "symmetry": "A", "relative_intensity": 32, "raman_active": true, "kinetic_energy": "Se 58%, Zn 17%"}, {"frequency_cm-1": 213, "symmetry": "A", "relative_intensity": 26, "raman_active": true, "kinetic_energy": "Se 66%, In 27%"}, {"frequency_cm-1": 226, "symmetry": "A", "relative_intensity": 12, "raman_active": true, "kinetic_energy": "S 57%, In 24%"}, {"frequency_cm-1": 240, "symmetry": "A", "relative_intensity": 16, "raman_active": true, "kinetic_energy": "S 57%, Zn 25%, In 15%", "motion": "stretches Zn–S"}, {"frequency_cm-1": 251, "symmetry": "A", "relative_intensity": 25, "raman_active": true, "kinetic_energy": "S 53%, Zn 27%, In 18%"}, {"frequency_cm-1": 286, "symmetry": "A", "relative_intensity": 100, "raman_active": true, "kinetic_energy": "S 77%, In 17%"}, {"frequency_cm-1": 295, "symmetry": "A", "relative_intensity": 57, "raman_active": true, "kinetic_energy": "S 89%"}, {"frequency_cm-1": 308, "symmetry": "A", "relative_intensity": 60, "raman_active": true, "kinetic_energy": "S 88%"}, {"frequency_cm-1": 315, "symmetry": "A", "relative_intensity": 12, "raman_active": true, "kinetic_energy": "S 88%"}, {"frequency_cm-1": 322, "symmetry": "A", "relative_intensity": 9, "raman_active": true, "kinetic_energy": "S 91%"}, {"frequency_cm-1": 325, "symmetry": "A", "relative_intensity": 2, "raman_active": true, "kinetic_energy": "S 90%"}]}, "ground_state": {"method": "r²SCAN+rVV10", "program": "dft", "energy_above_hull_meV_per_atom": 25, "magnetic_order": "none"}, "notes_on_the_results": {"notes": ["The Born charges, as means over directions and each element's atoms, are 2.02 for Zn, 2.82 for In, −1.66 for Se and −2.00 for S. A line's dipole needn't follow from the mean Born charges, since their principal values run from −2.12 to −0.85 for Se and from −2.54 to −1.17 for S."]}, "run_times": {"this_property": ["r²SCAN+rVV10 finite-difference Γ-point phonons with their ground state (7 atoms, 100 k-points): 89 s on 16 vCPUs (AMD EPYC).", "r²SCAN DFPT permittivity and Born charges with their ground state (7 atoms, 100 k-points, 294-point k-mesh for the density and further k-points of its own for the field's response): 67 s on 16 vCPUs (AMD EPYC).", "Together these used 42 vCPU-minutes."]}}